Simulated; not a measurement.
{"formula": "Sr2Pd3CuSi4", "space_group": "P-4m2", "property": "relaxed structure and formation energy", "method": {"name": "r²SCAN", "program": "dft", "known_error": "On alloys and other crystals with few anions or none in our tests, it missed measured formation enthalpies by 0.05 eV per atom and volumes by 1.5% on average. Its competing phases and elements may have used any of our builds. Put on one zero, their energies agreed within 0.13 meV per atom in nine of ten, but about one magnetic run in fifty ended in another state."}, "notes": ["A learned potential took the relaxation's first steps, and DFT finished it. No distortion of lower symmetry was looked for, except any that an order of spins or orbitals brings, so the crystal may be unstable against one.", "The hull is built from a list of measured and predicted phases of these elements, in the same method. Most of those were relaxed by a learned potential and then loosely by DFT, which in a few left the potential's cell as it was.", "In our tests the cohesive energies of 22 transition metals missed by 0.4 eV per atom on average, and a compound carries its elements' errors in proportion.", "The states at the Fermi level are averaged over about 0.1 eV.", "A label such as Pd1 counts that element's sites, in the structure's order.", "The formation energy is relative to fcc Sr (ferromagnetic in r²SCAN, unlike the real metal; the moments lower that metal by about 8 meV per Sr atom), fcc Pd (ferromagnetic in r²SCAN, unlike the real metal; the moments lower that metal by about 10 meV per Pd atom), fcc Cu and diamond Si.", "Our list of phases has no other structure of this formula, so none was compared."], "structure": {"cell": {"a": 4.26, "c": 10.068}, "sites": [["Sr", "2g", 0, 0.5, 0.2499], ["Pd", "1a", 0, 0, 0], ["Pd", "2g", 0, 0.5, 0.624], ["Cu", "1b", 0.5, 0.5, 0], ["Si", "1c", 0.5, 0.5, 0.5], ["Si", "1d", 0, 0, 0.5], ["Si", "2g", 0, 0.5, 0.8783]], "relaxed_in": "r²SCAN", "before_relaxation": {"source": "a calculated one from the Alexandria database", "space_group": "P-4m2", "cell": {"a": 4.268, "c": 10.232}, "sites": [["Sr", "2g", 0, 0.5, 0.2503], ["Pd", "1a", 0, 0, 0], ["Pd", "2g", 0, 0.5, 0.625], ["Cu", "1b", 0.5, 0.5, 0], ["Si", "1c", 0.5, 0.5, 0.5], ["Si", "1d", 0, 0, 0.5], ["Si", "2g", 0, 0.5, 0.877]]}}, "values": {"formation_energy_eV_per_atom": -0.623, "energy_above_hull_meV_per_atom": 47, "cohesive_energy_eV_per_atom": 4.47, "band_gap_eV": 0.0, "states_at_fermi_level_per_eV_per_atom": 0.42, "unenhanced_sommerfeld_coefficient_mJ_per_K2_per_mol_of_atoms": 0.98, "density_g_per_cm3": 6.09, "volume_Å3_per_atom": 18.27, "magnetic_order": "none", "dimensions_of_bonding": 3, "is_polar": false, "nearest_neighbours_Å": {"Cu–Si": 2.46, "Pd–Si": 2.46, "Sr–Pd": 3.27}, "neighbours": {"Sr": "6 Pd (4 at 3.27 and 2 at 3.30 Å), 8 Si (4 at 3.28 and 4 at 3.30 Å) and 2 Cu at 3.30 Å [1 more Si at 3.74 Å]", "Pd1": "4 Si at 2.46 Å, 4 Cu at 3.01 Å and 4 Sr at 3.30 Å", "Pd2": "5 Si (4 at 2.47 and 1 at 2.56 Å) and 4 Sr at 3.27 Å", "Cu": "4 Si at 2.46 Å, 4 Pd at 3.01 Å and 4 Sr at 3.30 Å", "Si1 and Si2": "4 Pd at 2.47 Å, 4 Si at 3.01 Å and 4 Sr at 3.30 Å", "Si3": "3 Pd (2 at 2.46 and 1 at 2.56 Å), 2 Cu at 2.46 Å and 4 Sr at 3.28 Å [1 more Sr at 3.74 Å]"}, "shortest_distances_of_other_pairs_Å": {"Pd–Pd": 3.91}, "lowest_mixture_of_other_formulas": [{"formula": "SrPd2Si2", "space_group": "I4/mmm", "share_of_atoms": 0.733, "formation_energy_eV_per_atom": -0.763, "structure_is_from": "the Materials Project"}, {"formula": "SrCu9Si4", "space_group": "I4/mcm", "share_of_atoms": 0.124, "formation_energy_eV_per_atom": -0.243, "structure_is_from": "the Materials Project"}, {"formula": "Sr2CuSi3", "space_group": "Fmmm", "share_of_atoms": 0.12, "formation_energy_eV_per_atom": -0.549, "structure_is_from": "OQMD"}, {"formula": "Sr2Pd3Si5", "space_group": "Ibam", "share_of_atoms": 0.022, "formation_energy_eV_per_atom": -0.656, "structure_is_from": "Alexandria"}], "energy_above_that_mixture_meV_per_atom": 47}, "notes_on_the_results": {"notes": ["No lower state came from starting with parallel or opposed spins."]}, "run_times": {"relaxation_and_ground_state": ["The learned potential PET-MAD, first guess at the structure, which DFT may not use (10 atoms): 10 s on 4 vCPUs (AMD EPYC).", "r²SCAN single point, 9 runs (10 atoms): from 12 s (196 k-points, light settings) to 41 s (192 k-points, spin-polarised, light settings) on 4 vCPUs, summing to 3.3 min.", "r²SCAN single point, 3 runs (20 atoms, spin-polarised, light settings): from 17 s (98 k-points) to 22 s (96 k-points) on 16 vCPUs (AMD EPYC), summing to 57 s.", "r²SCAN relaxation (10 atoms, 196 k-points, 5 steps): 28 s on 4 vCPUs (Intel Xeon).", "r²SCAN relaxation (10 atoms, 486 k-points, 4 steps): 16 s on 16 vCPUs (AMD EPYC).", "r²SCAN single point with band energies (10 atoms, 256 k-points, bands at 126 k-points): 15 s on 16 vCPUs (AMD EPYC).", "Together these used 39 vCPU-minutes."]}}